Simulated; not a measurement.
{"formula": "Ca5Ga", "space_group": "P4/mmm", "property": "orbital make-up of the electronic states", "method": {"name": "r²SCAN, with Löwdin's projections of the states", "program": "our DFT code", "known_error": "In our tests on 61 crystals, our DFT code and VASP agreed within 0.05 eV on a centre and 1 point on a share nine times in ten, but another choice of orbitals often changes a share by 10 to 60% of itself, and typically moves a centre by 0.1 eV, or by 0.3 for an early metal's d and 0.7 for a metal's p."}, "notes": ["Our DFT code projects the states on free atoms' orbitals, made orthogonal by Löwdin's method, and our own script averages over energy, so counts and shares are approximate.", "A shell's centre is the mean energy of the middle 80% of its filled states, over all its element's atoms, and its marks are the means around their 10% and 90% points. Its count includes its share of the bonds, so a formally empty shell has one too.", "Energies are from the Fermi level, and states are counted down to −17 eV. A shell may have gaps between its marks, so its centre is a mean and needn't be a level. Weight in a distant band can pull a mark far out, and the centre too.", "Densities of states are of both spins, and are converged to about 5%, except beside narrow peaks and in dips. Those at the Fermi level are averaged over about 0.1 eV, so beside a steep edge they take in its tail.", "The rest of the states lies in shells that aren't named, such as most elements' outer s, or in no orbital, as between the atoms. Most metals' empty p shells aren't projected on, so their neighbours' counts and shares take in part of that weight.", "The empty d shell of Ca is projected on for the shares, and not for the counts.", "The d shell of Ca is wide enough to take in part of the neighbours' states, so its weight at the Fermi level can be too high."], "structure": {"cell": {"a": 3.771, "c": 15.348}, "sites": [["Ca", "1a", 0, 0, 0], ["Ca", "2g", 0, 0, 0.3863], ["Ca", "2h", 0.5, 0.5, 0.191], ["Ga", "1d", 0.5, 0.5, 0.5]], "relaxed_in": "r²SCAN", "starting_structure": "a calculated one from the Alexandria database"}, "values": {"filled_shells": {"Ga 4s": {"electrons_per_atom": 1.7, "centre_eV": -5.73, "lower_mark_eV": -6.9, "upper_mark_eV": -2.5}, "Ga 4p": {"electrons_per_atom": 3.1, "centre_eV": -1.33, "lower_mark_eV": -3.1, "upper_mark_eV": -0.3}}, "states_at_the_fermi_level_per_eV_per_atom": 0.84, "mean_states_per_eV_per_atom_in_ranges_from_the_fermi_level": {"−1.5 to 0 eV": 0.73, "−0.3 to 0 eV": 0.97, "0 to 0.3 eV": 0.76, "0 to 1.5 eV": 1.17}, "shares_at_the_fermi_level_percent": {"Ca 3d": 63, "Ga 4p": 12, "Ga 4s": 1, "the rest": 24}, "states_at_the_fermi_level_per_eV_per_atom_of_its_element": {"Ca 3d": 0.63, "Ga 4s": 0.057, "Ga 4p": 0.6}}, "ground_state": {"method": "r²SCAN", "program": "our DFT code", "energy_above_hull_meV_per_atom": 50, "magnetic_order": "none"}, "notes_on_the_results": {"notes": ["Within 1.5 eV of the Fermi level the density of states, per eV and atom and averaged over about 0.1 eV, is highest (1.64) at +1.20 eV. Within 1.5 eV of the Fermi level it is lowest (0.49) at −0.70 eV."]}, "run_times": {"this_property": ["Our DFT code, r²SCAN single point with density of states, 2 runs (6 atoms, 300 k-points, 1,445-point k-mesh for the density of states): 27 to 32 s each on 4 vCPUs (AMD EPYC).", "Of these, the runs added for the analysis of the shells (methods run: r²SCAN) used 1.8 vCPU-minutes.", "Of these, the runs added for the analysis of the Fermi level (methods run: r²SCAN) used 2.1 vCPU-minutes.", "A calculation may also rest on runs that weren't added for it."]}}